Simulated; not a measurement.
{"formula": "BaZn2V2O8", "space_group": "P-3", "property": "point defect", "of": {"defect": "O vacancy", "site_is_one_of": [["O", "2d", "1/3", "2/3", 0.524], ["O", "6g", 0.0187, 0.4066, 0.8026]]}, "method": {"name": "r²SCAN supercell at one k-point, searched from several starting structures in PBEsol, corrected for its size, and set against HSE06's band edges", "program": "VASP 6.6.1, with our DFT code for the band edges and the permittivity, and pydefect 0.10.1 for the correction", "known_error": "Seven anion vacancies' levels were 0.6 eV from measured ones on average; formation energies were 0.5 eV off for Schottky and Frenkel pairs, nearly all in halides, and a like calculation of neutral oxygen vacancies was 0.8 eV off."}, "notes": ["Charges from +2 to −2 were calculated, in a supercell of 52 atoms whose images lie 9.9 Å apart. There, at one mean-value k-point, away from Γ, VASP relaxed twelve defect structures with PBEsol, and then, with r²SCAN, the best at each charge that the defect held. A relaxation stops, often at its first step in the second functional, once it is predicted to gain under 4 meV more in the first or 8 meV in the second, and that gain is counted. One that runs out of steps may have up to 50 meV left. The size correction (after Kumagai and Oba) uses a static permittivity of 6.9 to 9.2 by axis.", "The remaining notes are on the crystal's structure and ground state.", "In our tests on thirteen oxides of pentavalent V, the gap in r²SCAN was from 13% narrower than the measured one to 30% wider, and more often wider."], "caution": "Some of these results are doubtful; see the notes after them.", "values": {"stable_charges": null, "transition_levels": null, "formation_energy_with_fermi_level_at_valence_band_top_eV": null, "formation_energy_with_fermi_level_in_mid_gap_eV": null}, "structure": {"cell": {"a": 5.553, "c": 8.146}, "sites": [["Ba", "1a", 0, 0, 0], ["Zn", "2d", "1/3", "2/3", 0.2915], ["V", "2d", "1/3", "2/3", 0.7284], ["O", "2d", "1/3", "2/3", 0.524], ["O", "6g", 0.0187, 0.4066, 0.8026]], "relaxed_in": "r²SCAN", "starting_structure": "a calculated one, made by putting other elements into a structure from the Materials Project or the Crystallography Open Database and relaxing it with the learned potential PET-OMat"}, "ground_state": {"method": "r²SCAN", "program": "our DFT code", "energy_above_hull_meV_per_atom": 1, "magnetic_order": "none"}, "notes_on_the_results": {"notes": ["The band edges are HSE06's, by our DFT code, 5.3 eV apart. Aligned by the mean electrostatic potential, HSE06's valence-band top lies 0.76 eV below r²SCAN's, and its conduction-band bottom 0.57 eV above r²SCAN's, whose gap is 3.99 eV with the supercell's settings. Unless it is said below, a deep level stays put while those edges move, so its depth changes by that edge's shift.", "The defect's levels aren't settled, since at a charge of +2 the whole cell rearranged. Started from the same rearrangement, the perfect supercell gains nothing that matters in PBEsol, so the rearrangement is the defect's own, and reaches too far for this cell.", "The study goes on without counting those runs of the defect, so none of the numbers below is settled. That leaves no calculated state at a charge of +2, though one there may be stable. It may lie far lower, so any formation energy below may be far too high, and any charge beyond those that were calculated is a guess. As the Fermi level rises through the gap, the defect's charge goes from +1 to 0, then −1. (+1/0) lies 2.82 eV above the valence-band top and 2.49 eV below the conduction-band bottom. (0/−1) lies 4.47 eV above the valence-band top and 0.85 eV below the conduction-band bottom.", "At a charge of +1, with one unpaired electron and 86% of the atoms' spin on one V, its nearest V (at first 1.66 Å away) moves about 0.15 Å outwards, and its nearest Zn (at first 1.89 Å away) moves about 0.8 Å outwards. At a charge of 0, its nearest V (at first 1.66 Å away) moves about 0.2 Å inwards, and its nearest Zn (at first 1.89 Å away) moves about 0.65 Å inwards. At a charge of −1, with one unpaired electron and 88% of the atoms' spin on one V, its nearest V (at first 1.66 Å away) moves about 0.1 Å inwards, and its nearest Zn (at first 1.89 Å away) moves about 0.75 Å inwards.", "Formation energy, not settled: 1.90 eV with the Fermi level in mid-gap (−0.76 eV at the valence-band top and 1.21 eV at the conduction-band bottom), under the conditions of growth that favour the defect most, with a chemical potential, counted from the element at 0 K, of −2.28 eV for O, in equilibrium with solid Zn₃V₂O₈ from the Materials Project, solid V₅O₉ and solid ZnO from the Materials Project. Under the conditions that favour it least, it costs 1.18 eV more. Where the energy is below zero, the defect would form until it had moved the Fermi level.", "At a charge of 0 the defect can capture a hole from the valence-band top, which frees 2.82 eV. Its luminescence isn't settled, since its levels aren't, so these numbers are only for information. The atoms then move, by 18.9 amu^½ Å in mass-weighted distance, and give 1.60 eV to phonons, so the emission peaks at 1.22 eV. Of that relaxation, 0.44 eV is the correction for the cell's size, mostly for the ions' polarisation beyond it. The motion and its forces are only those within the cell. By the forces that set off that motion, the phonons' mean energy is 38 meV, and so the Huang–Rhys factor is 42. That makes the band 0.58 eV wide at half its height in the cold, and 0.73 eV at 300 K. The two states' parabolas cross 0.23 eV up, which is the classical barrier to capture without light. Any error in HSE06's gap passes into these energies.", "At a charge of +2 at least one starting structure didn't settle, or rearranged the whole cell, and is left out. It didn't settle on every site, so a lower one may have been missed.", "These further numbers aren't settled. A state at a charge of +2 isn't counted, since the whole cell rearranged. If it is counted, then by r²SCAN's own states, at +2, +1, 0 and −1, (+2/0) lies 2.36 eV below the conduction-band bottom. The formation energy in mid-gap is then 1.47 eV, under the conditions of growth that favour the defect most."]}, "run_times": {"this_property": ["Our DFT code, r²SCAN single point (13 atoms, 48 k-points): 5 s on 4 vCPUs (Intel Xeon).", "Our DFT code, HSE06 single point with band energies (13 atoms, 24 k-points, bands at 1 k-point): 26 s on 16 vCPUs (Intel Xeon).", "Our DFT code, r²SCAN single point with band energies (13 atoms, 81 k-points, bands at 4 k-points): 5 s on 4 vCPUs (Intel Xeon).", "Our DFT code, r²SCAN DFPT Γ-point phonons, permittivity and Born charges with their ground state (13 atoms, 48 k-points, further k-points of its own for the field's response): 19 s on 16 vCPUs (AMD EPYC).", "pydefect, finite-size charge corrections, 14 runs: 2 to 3 s each on 4 vCPUs, summing to 30 s.", "Its runs, timed or not, include those on the perfect crystal, and any on an element, but not those behind its hull of competing phases."]}}